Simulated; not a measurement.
{"formula": "ZnGeAs2", "space_group": "P-4m2", "property": "effective masses", "method": {"name": "HSE06 with spin–orbit coupling and without phonons, as the bare bands' conductivity masses, averaged over each edge's carriers at 300 K", "program": "dft"}, "caution": "Some of these results are doubtful; see the notes after them.", "values": {"electron_mass_mₑ": 0.14, "electron_mass_in_the_lightest_direction_mₑ": 0.13, "electron_mass_in_the_heaviest_direction_mₑ": 0.16, "electron_density_of_states_mass_mₑ": 0.24, "effective_density_of_conduction_states_at_300_K_per_cm3": 2.9e+18, "hole_mass_mₑ": 0.31, "hole_mass_in_the_lightest_direction_mₑ": 0.26, "hole_mass_in_the_heaviest_direction_mₑ": 0.45, "hole_density_of_states_mass_mₑ": 0.22, "effective_density_of_valence_states_at_300_K_per_cm3": 2.5e+18}, "measured": ["Measured on ZnGeAs2 (chalcopyrite, I-42d): hole mass 0.4 m_e."], "structure": {"cell": {"a": 3.98, "c": 5.685}, "sites": [["Zn", "1a", 0, 0, 0], ["Ge", "1c", 0.5, 0.5, 0.5], ["As", "2g", 0, 0.5, 0.2435]], "relaxed_in": "r²SCAN", "starting_structure": "a calculated one from the Materials Project"}, "ground_state": {"method": "r²SCAN", "program": "dft", "energy_above_hull_meV_per_atom": 27, "magnetic_order": "none"}, "notes_on_the_results": {"notes": ["Electrons at 300 K, from the DFT code's levels in HSE06, with spin–orbit coupling. The sums are on a k-mesh of 459,472 points, calculated only where there are carriers. HSE06's levels were found at 234 distinct points, and give a gap of 0.09 eV. The electrons lie in two valleys at R. Another minimum is 0.06 eV further from the gap, in one valley at Γ.", "Over all their valleys, the conductivity mass is 0.13 mₑ in the ab plane and 0.16 along c, with a harmonic mean of 0.14. The density-of-states mass is 0.24 mₑ, and so the complexity factor is 2.1, which is that mass over the conductivity mass's harmonic mean in all three directions, both unrounded, to the power 3/2. Among the calculated states within 0.1 eV of the edge and the valleys within 0.2 eV, the next band lies at least 1.15 eV higher at the same wavevector. At the centre of the edge's valley, the two are 2.52 eV apart.", "HSE06 can misplace one valley against another by 0.1 eV. The assured values, the least that such an error leaves, are 0.094 mₑ for the density-of-states mass and 1.0 for the complexity factor, with no valley beyond 0.2 eV moved towards the edge. Within such an error, in any valley, the conductivity mass is about 0.095 to 0.14 mₑ as the harmonic mean, 0.088 to 0.14 in the lightest direction and 0.12 to 0.16 in the heaviest.", "By our limits, HSE06 was made self-consistent on a thinned k-mesh here. In our tests such a mesh left light masses up to 7% off where the direct gap was under 0.8 eV.", "The least direct gap is only 0.15 eV. Light masses often go nearly as that gap, and then share HSE06's error in it. Their mean at 300 K can be well above the mass at the edge itself.", "Holes at 300 K, from the DFT code's levels in HSE06, with spin–orbit coupling. The sums are on a k-mesh of 255,528 points, calculated only where there are carriers. HSE06's levels were found at 283 distinct points, and give a gap of 0.09 eV. The holes lie in one valley at Γ.", "Over all their valleys, the conductivity mass is 0.26 mₑ in the ab plane and 0.45 along c, with a harmonic mean of 0.31. The density-of-states mass is 0.22 mₑ, and so the complexity factor is 0.6, which is that mass over the conductivity mass's harmonic mean in all three directions, both unrounded, to the power 3/2. Among the calculated states within 0.1 eV of the edge, the next band lies at least 0.11 eV lower at the same wavevector.", "These values aren't quite converged: between two k-meshes the masses differ by up to 7%, and the complexity factors by up to 9%.", "The remaining notes are on the crystal's structure and ground state.", "The crystal lies 27 meV per atom above another structure of this formula, a measured one (COD 2310650) in space group I-42d.", "The ground state's bands, in r²SCAN, touch or overlap only slightly, and that functional can close a real gap."], "on_the_method": {"known_error": "We have no test on so narrow a gap, and in our tests on 15 crystals without moments and with gaps over 1 eV, HSE06's electron masses were typically 10% from the measured ones, while holes' are less sure."}}, "run_times": {"this_property": ["HSE06 single point with band energies, 3 runs (4 atoms, 245 k-points): from 18 s (bands at 2 k-points) to 23 s (bands at 5 k-points) on 16 vCPUs (AMD EPYC), summing to 61 s.", "r²SCAN single point with band energies, 2 runs (4 atoms, 64 k-points): 5 s (bands at 50 k-points) and 6 s (bands at 51 k-points) on 4 vCPUs (AMD EPYC).", "HSE06+SOC single point with band energies, 37 runs (4 atoms, 72 k-points): from 41 s (bands at 3 k-points) to 2.5 min (bands at 12 k-points) on 16 vCPUs (AMD EPYC), summing to 52 min.", "Together these used 14 vCPU-hours."]}}